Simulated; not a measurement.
{"formula": "Ni3Cu", "space_group": "P6_3/mmc", "property": "electric field gradients and quadrupole couplings", "method": {"name": "r²SCAN", "program": "our DFT code", "known_error": "In our tests on 74 crystals, none a known magnet or with a U, 83 quadrupole couplings lay typically 10% from the measured ones, but small ones can be far off, and in four salts with nearly degenerate d orbitals Fe's Mössbauer splittings were mostly 1.6 to 3 times too large."}, "notes": ["The gradients are for atoms at rest. Vzz is the tensor's principal value of largest size. A coupling is the size of eQVzz/h, for the isotope's tabulated quadrupole moment Q (Stone, IAEA, INDC(NDS)-0833, 2021).", "The gradient at Ni is less sure than the known error says. In our repeats of gradients over 0.3 × 10²¹ V/m² that passed our other checks, our DFT code's and VASP's sizes differed by over a quarter at 17 of 48 sites of Ni and 12 of 44 of Ir, against 4% of all others.", "The gradients are those of the magnetic state, whose order, uneven filling of the orbitals or slight distortion can give a site a gradient or an asymmetry that the structure's symmetry forbids. Where it makes a site's atoms differ, the largest is given. An NQR line leaves out the hyperfine field of that order, which would split it.", "The remaining notes are on the crystal's structure and ground state.", "r²SCAN can give a metal moments that are too large, or that the real one lacks, and can choose the wrong order."], "caution": "Some of these results are doubtful; see the notes after them.", "structure": {"cell": {"a": 4.935, "c": 4.069}, "sites": [["Ni", "6h", 0.8346, 0.6692, 0.25], ["Cu", "2c", "1/3", "2/3", 0.25]], "relaxed_in": "r²SCAN", "starting_structure": "a calculated one from the Alexandria database"}, "values": {"sites": {"Ni": {"Vzz_1e21_V_per_m2": 0.16, "asymmetry": 0.95, "isotope": "61Ni", "quadrupole_coupling_size_MHz": 0.625, "highest_NQR_line_MHz": 0.356}, "Cu": {"Vzz_1e21_V_per_m2": -1.07, "asymmetry": 0.0, "Vzz_axis": "along c", "isotope": "63Cu", "quadrupole_coupling_size_MHz": 5.69, "highest_NQR_line_MHz": 2.84}}}, "ground_state": {"method": "r²SCAN", "program": "our DFT code", "energy_above_hull_meV_per_atom": 67, "magnetic_order": "ferromagnetic"}, "notes_on_the_results": {"notes": ["By Löwdin's projections, Cu's d orbitals hold 9.75 electrons, and dxy + dx²−y² − (dxz + dyz)/2 − dz² is −0.02, with z along the axis of Vzz. These counts move charge from anions to cations, so they compare only between sites with like neighbours, and to about 0.03 electron. A positive imbalance makes Vzz more positive, but uneven p orbitals, which aren't counted, often outweigh it.", "At Ni, a coarser mesh of k-points may change the gradient by up to a quarter, or by 0.04 × 10²¹ V/m² where it is small.", "Where the asymmetry is near 1, Vzz's sign and axis say little.", "The remaining notes are on the crystal's structure and ground state.", "Another structure of this formula, one from Alexandria in space group R-3m, lies 41 meV per atom below the crystal."]}, "run_times": {"this_property": ["Our DFT code, r²SCAN single point with electric field gradients, 2 runs (8 atoms, spin-polarised): 48 s (2,704 k-points) and 62 s (5,780 k-points) on 16 vCPUs (AMD EPYC).", "Our DFT code, r²SCAN single point (8 atoms, 1,200 k-points, spin-polarised): 76 s on 4 vCPUs (AMD EPYC).", "Together these used 34 vCPU-minutes."]}}